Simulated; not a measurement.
{"material": "AlN with Sc on 25% of the cation sites, with the dopants in quasi-random arrangement 2, stress-free", "wanted": "its permittivity, stiffness and piezoelectric constants", "series": ["AlN with 12 Sc on cation sites, in a cell of 48 formula units, stress-free: the dopants' arrangement changes", "AlN with n Sc on cation sites, in a cell of 48 formula units, with the dopants in quasi-random arrangement 2, stress-free: the number n changes", "AlN with 12 X on cation sites, in a cell of 48 formula units, with the dopants in quasi-random arrangement 2, stress-free: the element X changes"], "method": "Plane-wave PAW DFT in our DFT code, at 0 K, in a neutral periodic cell of 48 formula units, Al36Sc12N48, with a smooth cutoff centred at 570 eV (510 in HSE06). Structures were searched with the learned potential PET-MAD, and relaxed on the forces of r²SCAN+rVV10. The cations are in one fixed quasi-random arrangement. The cell's a and c are relaxed, and it keeps its hexagonal shape. Values in r²SCAN, PBEsol, LDA and HSE06 are each relaxed again in that functional, on its own lattice. Gaps are between the last filled and the first empty level on four k-points that include Γ, after a search for lower electronic states. Optical permittivities and Born charges are by perturbation theory, on k-points that our DFT code refines. The ions' harmonic response, the stiffness and the Berry phases are by finite differences on the k-point (¼, ¼, ¼), and in HSE06 on those four points.", "definitions": "Permittivities are relative and at fixed strain, stiffnesses are at fixed field, and piezoelectric constants are the proper ones. All are those of one domain, with no part from moving walls, hopping defects or a change of phase. Axis 3 is c, from a cation to the anion that it bonds along c, and the tensors are averaged about it. d33f = e33/C33 and e31f = e31 − e33·C13/C33 are a clamped film's, kt² = e33²/(e33² + ε₀·ε33·C33), and the sound speed is the longitudinal one at open circuit. The effective polar frequency is that at which one vibration with all the Born charges' strength would give the ions' part of the permittivity. The shifts are means along axis 3, for a field or a strain along it, and linearity is tested only there. Coordinations are Hoppe's effective ones.", "known_errors": ["Mean errors of r²SCAN+rVV10 against measurements at room temperature, with marks that were set beforehand: undoped wurtzites' stiffness, 5% on 15 values (mark 10%); undoped wurtzites' piezoelectric constants, 17% on 6 values (mark 20%); undoped wurtzites' static permittivity, 8% on 5 values (mark 15%); AlScN's stiffness, 5% on 14 values (mark 10%) and 8% on 6 changes with doping (mark 50%); AlScN's piezoelectric constants e, 10% on 11 values (mark 20%) and 22% on 2 changes with doping (mark 50%); AlScN's piezoelectric constants d, 13% on 7 values (mark 30%); d33 in wurtzite alloys other than AlScN, 57% on 4 values (mark 30%), which misses; their gain in d33, 37% on 6 changes with doping (mark 50%); AlN alloys' coupling, 36% on 7 values (mark 30%) and 65% on 2 changes with doping (mark 50%), which misses; AlN alloys' sound speed, 6% on 5 values (mark 7%) and 20% on 3 changes with doping (mark 50%); AlN alloys' static permittivity, 19% on 8 values (mark 20%); wurtzites' optical permittivity, 12% on 11 values (mark 10%) and 37% on 5 changes with doping (mark 50%), which misses.", "For AlN and its alloys alone, the sizes were off by these amounts: static permittivity −35 to +15% (9 values); constants e −13 to +24% (14 values); constants d −22 to +28% (9 values); coupling −4 to +94% (7 values); stiffness −16 to +14% (19 values); optical permittivity −6 to −3% (3 values).", "Most alloys' measured values are films' or resonators', and laboratories differ by up to about half, so that error may not all be the method's. Strained films, GaN's piezoelectric constants and hosts other than AlN, GaN and ZnO weren't checked against measurements.", "Against denser k-meshes, in three alloys, the semilocal permittivities, stiffnesses and e33 moved by 0.2% at most, and the shears' e by under 2%.", "In 8 polar cells VASP, along our DFT code's patterns of shifts, differed on average by 12.6% in the ions' part of ε33, 1.2% in e33 and 0.3% in C33.", "In 12 nitride alloys, the standard deviation between two or three quasi-random arrangements was 0 to 8% in e33, 1 to 12% in d33f and 0 to 5% in ε33."], "phases": {"wurtzite": {"static_permittivity_33": {"r²SCAN+rVV10": 11.78, "r²SCAN": 11.79, "PBEsol": 12.6, "LDA": 12.37, "HSE06": 11.67}, "static_permittivity_11": {"r²SCAN+rVV10": 9.05, "r²SCAN": 9.08, "PBEsol": 9.59, "LDA": 9.4, "HSE06": 8.9}, "optical_permittivity_33": {"r²SCAN+rVV10": 5.0, "r²SCAN": 4.98, "PBEsol": 5.48, "LDA": 5.41, "HSE06": 4.8}, "optical_permittivity_11": {"r²SCAN+rVV10": 4.78, "r²SCAN": 4.77, "PBEsol": 5.19, "LDA": 5.14, "HSE06": 4.59}, "e33_C_per_m2": {"r²SCAN+rVV10": 2.23, "r²SCAN": 2.15, "PBEsol": 2.34, "LDA": 2.46, "HSE06": 2.24}, "e31_C_per_m2": {"r²SCAN+rVV10": -0.71, "r²SCAN": -0.68, "PBEsol": -0.73, "LDA": -0.77, "HSE06": -0.7}, "e15_C_per_m2": {"r²SCAN+rVV10": -0.26, "r²SCAN": -0.24, "PBEsol": -0.27, "LDA": -0.28, "HSE06": -0.25}, "d33_pm_per_V": {"r²SCAN+rVV10": 14.8, "r²SCAN": 13.8, "PBEsol": 18.2, "LDA": 19.2, "HSE06": 15.0}, "d31_pm_per_V": {"r²SCAN+rVV10": -5.5, "r²SCAN": -5.1, "PBEsol": -6.7, "LDA": -7.0, "HSE06": -5.5}, "d15_pm_per_V": {"r²SCAN+rVV10": -2.4, "r²SCAN": -2.3, "PBEsol": -2.7, "LDA": -2.7, "HSE06": -2.3}, "d33f_pm_per_V": {"r²SCAN+rVV10": 9.03, "r²SCAN": 8.61, "PBEsol": 10.47, "LDA": 10.78, "HSE06": 9.15}, "e31f_C_per_m2": {"r²SCAN+rVV10": -1.88, "r²SCAN": -1.77, "PBEsol": -2.08, "LDA": -2.25, "HSE06": -1.89}, "thickness_coupling_kt2_percent": {"r²SCAN+rVV10": 16.2, "r²SCAN": 15.0, "PBEsol": 18.0, "LDA": 19.5, "HSE06": 16.5}, "C33_GPa": {"r²SCAN+rVV10": 247, "r²SCAN": 249, "PBEsol": 223, "LDA": 228, "HSE06": 245}, "C11_GPa": {"r²SCAN+rVV10": 332, "r²SCAN": 331, "PBEsol": 312, "LDA": 327, "HSE06": 334}, "C12_GPa": {"r²SCAN+rVV10": 150, "r²SCAN": 146, "PBEsol": 146, "LDA": 156, "HSE06": 149}, "C13_GPa": {"r²SCAN+rVV10": 130, "r²SCAN": 127, "PBEsol": 128, "LDA": 137, "HSE06": 130}, "C44_GPa": {"r²SCAN+rVV10": 108, "r²SCAN": 107, "PBEsol": 100, "LDA": 104, "HSE06": 109}, "sound_speed_along_c_km_per_s": {"r²SCAN+rVV10": 9.35, "r²SCAN": 9.36, "PBEsol": 9.0, "LDA": 9.08, "HSE06": 9.34}, "gap_eV": {"r²SCAN+rVV10": 4.09, "r²SCAN": 4.12, "PBEsol": 3.59, "LDA": 3.56, "HSE06": 4.97}, "lattice_constants_A": {"r²SCAN+rVV10": [3.222, 4.996], "r²SCAN": [3.225, 5.009], "PBEsol": [3.228, 4.989], "LDA": [3.204, 4.941], "HSE06": [3.223, 4.994]}, "what_explains_them_in_r²SCAN+rVV10": {"c_over_a": 1.551, "mean_u": 0.391, "least_and_most_buckling_of_a_column_A": [0.35, 0.62], "volume_per_cation_site_A3": 22.45, "density_g_per_cm3": 3.364, "by_element": {"Al": {"coordination": 4.0, "bond_A": 1.902, "bader_charge_e": 2.49, "born_charge_11_33_e": [2.61, 2.74], "shift_against_N_pm_per_MV_per_cm": 0.25, "shift_against_N_pm_per_percent_of_strain": 0.98}, "Sc": {"coordination": 4.0, "bond_A": 2.071, "bader_charge_e": 1.89, "born_charge_11_33_e": [2.98, 3.23], "shift_against_N_pm_per_MV_per_cm": 0.41, "shift_against_N_pm_per_percent_of_strain": 2.32}, "N": {"coordination": 3.8, "bond_A": 1.93, "bader_charge_e": -2.34, "born_charge_11_33_e": [-2.7, -2.86]}}, "largest_shear_stress_that_the_held_shape_leaves_GPa": 1.0, "effective_polar_frequency_11_33_per_cm": [627, 526], "ions'_part_of_the_permittivity_33": {"linear": 6.77, "between fields of ±1 MV/cm": 6.76}, "with_the_ions_clamped": {"e33_C_per_m2": -0.5, "C33_GPa": 389}, "ions'_part_of_e33_C_per_m2": {"linear": 2.72, "between strains of ±0.5%": 2.73}}}}, "changes": {"from": "AlN with Sc on 25% of the cation sites, stress-free", "the wurtzite phase's static permittivity along c": {"r²SCAN+rVV10": -0.19, "r²SCAN": -0.19, "PBEsol": -0.2, "LDA": -0.21, "HSE06": -0.19, "methods_agree_on_the_sign": "yes"}, "the wurtzite phase's e33, in C/m²": {"r²SCAN+rVV10": -0.02, "r²SCAN": -0.02, "PBEsol": -0.02, "LDA": -0.03, "HSE06": -0.03, "methods_agree_on_the_sign": "yes"}, "the wurtzite phase's d33 with its plane clamped, in pm/V": {"r²SCAN+rVV10": -0.03, "r²SCAN": -0.05, "PBEsol": -0.08, "LDA": -0.06, "HSE06": -0.05, "methods_agree_on_the_sign": "too close to tell"}, "the wurtzite phase's thickness coupling kt², in %": {"r²SCAN+rVV10": 0.1, "r²SCAN": 0.0, "PBEsol": 0.0, "LDA": 0.0, "HSE06": -0.1, "methods_agree_on_the_sign": "too close to tell"}, "the wurtzite phase's C33, in GPa": {"r²SCAN+rVV10": -1, "r²SCAN": -2, "PBEsol": -1, "LDA": -2, "HSE06": -1, "methods_agree_on_the_sign": "too close to tell"}}, "r²SCAN+rVV10_structure_of_the_wurtzite_phase": {"cell_A": [[9.665, 0.0, 0.0], [0.0, 11.16, 0.0], [0.0, 0.0, 9.992]], "fractional_positions": {"Al": "0.9999 0.0027 0.9987; 0.1586 0.2489 0.0024; 0.0046 0.1683 0.2511; 0.1628 0.4174 0.2574; 0.9969 0.9998 0.5044; 0.1624 0.2539 0.5017; 0.0050 0.1673 0.7517; 0.1601 0.4137 0.7461; 0.1586 0.7559 0.0006; 0.0020 0.6623 0.2545; 0.1622 0.9155 0.2545; 0.9971 0.5009 0.5022; 0.1581 0.7472 0.5016; 0.0052 0.6712 0.7498; 0.1601 0.9170 0.7498; 0.3309 0.1714 0.2544; 0.4960 0.2564 0.5057; 0.3210 0.1717 0.7503; 0.4976 0.4183 0.7476; 0.3212 0.6668 0.2550; 0.5024 0.9211 0.2595; 0.3254 0.4991 0.5072; 0.3244 0.6688 0.7481; 0.6721 0.0009 0.0038; 0.8361 0.2445 0.0038; 0.6664 0.1673 0.2571; 0.8379 0.4138 0.2541; 0.6771 0.0014 0.5012; 0.8423 0.2504 0.4984; 0.8371 0.4110 0.7496; 0.6748 0.4972 0.0007; 0.8395 0.7489 0.0012; 0.6796 0.6597 0.2567; 0.6737 0.4914 0.5025; 0.8430 0.7516 0.5018; 0.8426 0.9167 0.7548", "Sc": "0.9925 0.5001 0.9957; 0.3276 0.0000 0.0023; 0.5034 0.2484 0.9909; 0.4977 0.4200 0.2495; 0.3253 0.0063 0.4886; 0.3240 0.5028 0.9877; 0.5054 0.7469 0.0055; 0.5003 0.7424 0.4816; 0.4998 0.9165 0.7399; 0.6750 0.1695 0.7376; 0.8382 0.9168 0.2414; 0.6757 0.6600 0.7397", "N": "0.0157 0.0095 0.1873; 0.1666 0.2540 0.1946; 0.0034 0.1639 0.4415; 0.1616 0.4171 0.4496; 0.0006 0.0035 0.6956; 0.1623 0.2519 0.6900; 0.9988 0.1653 0.9435; 0.1567 0.4031 0.9330; 0.0006 0.4974 0.2048; 0.1623 0.7527 0.1929; 0.9993 0.6637 0.4444; 0.1481 0.9078 0.4421; 0.9973 0.5042 0.6970; 0.1655 0.7528 0.6904; 0.0014 0.6779 0.9381; 0.1515 0.9139 0.9389; 0.3311 0.9998 0.2197; 0.5001 0.2407 0.1998; 0.3307 0.1869 0.4423; 0.4981 0.4224 0.4577; 0.3173 0.0083 0.7000; 0.4838 0.2543 0.6984; 0.3172 0.1729 0.9395; 0.5106 0.4275 0.9401; 0.3168 0.5068 0.1963; 0.5021 0.7468 0.2239; 0.3124 0.6584 0.4430; 0.5132 0.9255 0.4502; 0.3265 0.5007 0.7014; 0.4901 0.7379 0.6923; 0.3190 0.6809 0.9375; 0.5124 0.9217 0.9486; 0.6572 0.0064 0.1953; 0.8348 0.2478 0.1976; 0.6685 0.1712 0.4541; 0.8371 0.4126 0.4435; 0.6851 0.9929 0.6882; 0.8553 0.2549 0.6857; 0.6830 0.1580 0.9445; 0.8222 0.4026 0.9390; 0.6815 0.5006 0.1919; 0.8387 0.7370 0.1916; 0.6885 0.6550 0.4496; 0.8364 0.9167 0.4477; 0.6703 0.4798 0.6896; 0.8513 0.7581 0.6903; 0.6851 0.6590 0.9477; 0.8351 0.9155 0.9527"}}, "run_times": ["one phase's search with PET-MAD, and its r²SCAN+rVV10 relaxations in our DFT code (96 atoms): 143 s on 4 vCPUs (AMD EPYC).", "one phase's search with PET-MAD, and its r²SCAN+rVV10 relaxations in our DFT code (96 atoms): 186 s on 8 vCPUs (AMD EPYC).", "r²SCAN+rVV10 relaxations and responses to fields and strains, for 1 phase, in our DFT code (96 atoms): 811 s on 8 vCPUs (AMD EPYC).", "the phases relaxed again in r²SCAN, in our DFT code, with steps from PET-MAD (96 atoms): 38 s on 4 vCPUs (AMD EPYC).", "r²SCAN relaxations and responses to fields and strains, for 1 phase, in our DFT code (96 atoms): 496 s on 8 vCPUs (AMD EPYC).", "the phases relaxed again in PBEsol, in our DFT code, with steps from PET-MAD (96 atoms): 34 s on 4 vCPUs (AMD EPYC).", "PBEsol relaxations and responses to fields and strains, for 1 phase, in our DFT code (96 atoms): 480 s on 8 vCPUs (AMD EPYC).", "the phases relaxed again in LDA, in our DFT code, with steps from PET-MAD (96 atoms): 39 s on 4 vCPUs (AMD EPYC).", "LDA relaxations and responses to fields and strains, for 1 phase, in our DFT code (96 atoms): 311 s on 8 vCPUs (AMD EPYC).", "HSE06 relaxations and responses to fields and strains, for 1 phase, in our DFT code (96 atoms): 125 s on one H100."]}